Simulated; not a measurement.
{"material": "amorphous Nb₀.₉Y₀.₁O₂.₄ on InAs", "family": "amorphous insulators on silicon, germanium and other cubic channels", "design": {"channel": "InAs", "host": "Nb", "guest": "Y", "share": 0.1, "nitrogen": 0}, "what": "one periodic stack of amorphous Nb₀.₉Y₀.₁O₂.₄ and InAs(001), with two interfaces", "formula": "In48Nb38Y4As40O113", "method": "A stack is periodic, with two abrupt interfaces on InAs(001), and has no native oxide, interlayer, hydrogen or fixed charge. Both of the channel's faces end in In. The insulator has just enough extra anions to take the electrons of the faces' cut bonds. The insulator was melted and quenched between the faces by the learned potential PET-MAD, with every mass set to 25 u, under restraints that keep the channel whole, its back bonds free of anions, the anions apart and the film unpolarised. Then r²SCAN relaxed it for up to about eight steps at one k-point, with the channel's inner planes held, and lined up the two sides by the potentials at their atoms. The insulator's edges are medians over 6 cells of the glass alone, which PET-MAD quenched and r²SCAN relaxed. They are from PBE0 with 1/ε∞ of exact exchange, in one snapshot of PET-MAD's zero-point and 300 K vibrations. The channel's edges are HSE06's at r²SCAN's lattice, with the valence edge raised as spin–orbit coupling raises r²SCAN's. The code is our DFT code, but for the channel's lattice and spin–orbit shift and the glass's ε∞, which are VASP's.", "check_against_measurements": {"summary": "This method failed its check, against internal photoemission from one group on 12 channels and photoemission from seven groups on silicon. Between channels, a change in the insulator's conduction edge over the channel's valence edge was 0.68 eV off (root mean square), where 0.5 was allowed and predicting no change gives 0.70. A change of insulator was 0.69 eV off for electrons, against 0.64, and 0.87 for holes, against 0.92. Without silica, both were about twice as far off as predicting no change. Against internal photoemission, the conduction edges of insulators other than silica lay 0.5 eV too low on silicon, on average, and 0.5 eV too high on germanium. Barriers for holes were 0.7 eV too high on average, and Al₂O₃'s and HfO₂'s on silicon 0.9 to 2.3 eV too high. Nine of the alloy channels weren't compared, SiGe among them. The channel's gap, which the barrier for electrons subtracts, is unchecked, as are the density, the permittivity and the bonds.", "properties": {}}, "caveats": ["The potential feels no long-range field, and it sets where the ions near the interface end up, and so the interface's dipole. Melting eight pairs again in r²SCAN moved their mean barriers by up to 0.7 eV, and the standard errors leave that out.", "A stack has a gap if r²SCAN gives it over 0.3 eV at its one k-point. The others are averaged in, and the mean is unsound if they are the majority.", "By our own rule, a cell is partly crystallised if its cations' strongest Bragg peak is over half a perfect crystal's. Glassy ones have 0.15 to 0.4 of it, and some lie between.", "The hybrid's gaps of these glasses can miss those of real films by about 2 eV either way. Silica's is 9.9 eV against a measured 8.9 (Afanas'ev and Stesmans, 2000)."], "this_stack": {"electron_barrier_ev": 1.826, "hole_barrier_ev": 3.449, "r2scan_gap_at_one_k_point_ev": 1.336}, "mean_of_all_stacks": {"electron_barrier_ev": 2.143, "hole_barrier_ev": 3.132, "percent_with_a_gap": 100.0}, "partly_crystallised": false, "strongest_bragg_peak_of_the_cations": 0.2, "mean_atom_of_the_channel_faces": {"bonds_to_insulator_anions": 2.438, "bonds_to_insulator_cations": 0.0, "bonds_along_the_face": 0.0, "share_with_under_four_bonds": 0.0}, "largest_force_left_ev_angstrom": 0.303, "quench_ps": 14.4, "structure_from_learned_potential": {"lattice_angstrom": [[12.219, 0.0, 0.0], [0.0, 12.219, 0.0], [0.0, 0.0, 35.635]], "sites_fractional": [["In", 0.9994, 0.0147, 0.4331], ["In", 0.2645, 0.177, 0.4458], ["In", 0.0386, 0.5296, 0.4203], ["In", 0.2569, 0.7567, 0.4163], ["In", 0.5145, 0.0415, 0.4287], ["In", 0.7373, 0.2378, 0.4291], ["In", 0.5172, 0.5154, 0.419], ["In", 0.7669, 0.7727, 0.4219], ["As", 0.1433, 0.3645, 0.3916], ["As", 0.3716, 0.1337, 0.384], ["As", 0.1207, 0.8915, 0.3854], ["As", 0.3775, 0.6231, 0.3789], ["As", 0.6336, 0.3743, 0.3834], ["As", 0.881, 0.1337, 0.387], ["As", 0.618, 0.8856, 0.3876], ["As", 0.8798, 0.6292, 0.3838], ["In", 0.0077, 0.2603, 0.3449], ["In", 0.2511, 0.003, 0.3418], ["In", 0.0044, 0.7572, 0.3422], ["In", 0.2436, 0.4905, 0.3424], ["In", 0.5023, 0.2566, 0.3418], ["In", 0.7546, 0.0039, 0.3446], ["In", 0.5057, 0.757, 0.3419], ["In", 0.7548, 0.5027, 0.3417], ["As", 0.125, 0.125, 0.3], ["As", 0.375, 0.375, 0.3], ["As", 0.125, 0.625, 0.3], ["As", 0.375, 0.875, 0.3], ["As", 0.625, 0.125, 0.3], ["As", 0.875, 0.375, 0.3], ["As", 0.625, 0.625, 0.3], ["As", 0.875, 0.875, 0.3], ["In", 0.0, 0.0, 0.2572], ["In", 0.25, 0.25, 0.2572], ["In", 0.0, 0.5, 0.2572], ["In", 0.25, 0.75, 0.2572], ["In", 0.5, 0.0, 0.2572], ["In", 0.75, 0.25, 0.2572], ["In", 0.5, 0.5, 0.2572], ["In", 0.75, 0.75, 0.2572], ["As", 0.125, 0.375, 0.2143], ["As", 0.375, 0.125, 0.2143], ["As", 0.125, 0.875, 0.2143], ["As", 0.375, 0.625, 0.2143], ["As", 0.625, 0.375, 0.2143], ["As", 0.875, 0.125, 0.2143], ["As", 0.625, 0.875, 0.2143], ["As", 0.875, 0.625, 0.2143], ["In", 0.0, 0.25, 0.1714], ["In", 0.25, 0.0, 0.1714], ["In", 0.0, 0.75, 0.1714], ["In", 0.25, 0.5, 0.1714], ["In", 0.5, 0.25, 0.1714], ["In", 0.75, 0.0, 0.1714], ["In", 0.5, 0.75, 0.1714], ["In", 0.75, 0.5, 0.1714], ["As", 0.125, 0.125, 0.1286], ["As", 0.375, 0.375, 0.1286], ["As", 0.125, 0.625, 0.1286], ["As", 0.375, 0.875, 0.1286], ["As", 0.625, 0.125, 0.1286], ["As", 0.875, 0.375, 0.1286], ["As", 0.625, 0.625, 0.1286], ["As", 0.875, 0.875, 0.1286], ["In", 0.0091, 0.9945, 0.087], ["In", 0.2401, 0.2563, 0.0886], ["In", 0.9876, 0.5143, 0.0878], ["In", 0.2508, 0.7488, 0.0831], ["In", 0.5054, 0.9964, 0.0854], ["In", 0.7423, 0.2568, 0.0854], ["In", 0.5028, 0.4998, 0.0839], ["In", 0.743, 0.7579, 0.0848], ["As", 0.1182, 0.3891, 0.0491], ["As", 0.3596, 0.1223, 0.0503], ["As", 0.1246, 0.875, 0.0386], ["As", 0.3778, 0.6196, 0.0373], ["As", 0.6207, 0.379, 0.0355], ["As", 0.8841, 0.1306, 0.0499], ["As", 0.6209, 0.8747, 0.0409], ["As", 0.8596, 0.622, 0.0417], ["In", 0.978, 0.2805, 0.0091], ["In", 0.27, 0.9916, 0.9996], ["In", 0.974, 0.7608, 0.0012], ["In", 0.2667, 0.4614, 0.0031], ["In", 0.4732, 0.2457, 0.0053], ["In", 0.7665, 0.0068, 0.0067], ["In", 0.4568, 0.712, 0.9754], ["In", 0.7239, 0.5292, 0.9877], ["O", 0.562, 0.2961, 0.8628], ["O", 0.1013, 0.606, 0.6336], ["O", 0.8248, 0.2755, 0.9039], ["Nb", 0.3468, 0.2755, 0.7729], ["O", 0.8564, 0.8715, 0.9805], ["O", 0.2789, 0.3654, 0.7373], ["Nb", 0.3395, 0.9144, 0.4938], ["O", 0.6992, 0.8899, 0.8344], ["Nb", 0.1098, 0.5921, 0.6884], ["Nb", 0.9329, 0.5482, 0.7704], ["Nb", 0.9011, 0.4206, 0.4988], ["O", 0.8728, 0.2686, 0.6923], ["O", 0.6013, 0.2498, 0.9422], ["O", 0.9611, 0.3284, 0.6204], ["O", 0.3674, 0.6328, 0.7405], ["Nb", 0.3074, 0.7725, 0.7201], ["O", 0.2962, 0.8974, 0.753], ["O", 0.9108, 0.3995, 0.7742], ["O", 0.8174, 0.9117, 0.5366], ["Nb", 0.1743, 0.5413, 0.5927], ["O", 0.1841, 0.2793, 0.7956], ["O", 0.6429, 0.0951, 0.8744], ["O", 0.4386, 0.4465, 0.4637], ["O", 0.8469, 0.3708, 0.9825], ["Nb", 0.8931, 0.3849, 0.6609], ["O", 0.187, 0.5023, 0.9531], ["Nb", 0.4128, 0.3954, 0.8736], ["O", 0.8397, 0.9745, 0.7119], ["O", 0.7808, 0.529, 0.5078], ["Nb", 0.4636, 0.5579, 0.5744], ["O", 0.9082, 0.422, 0.5541], ["O", 0.7973, 0.1513, 0.9709], ["Nb", 0.9106, 0.038, 0.5986], ["O", 0.3565, 0.9324, 0.8175], ["O", 0.1674, 0.2772, 0.8964], ["O", 0.6486, 0.9229, 0.6729], ["O", 0.2301, 0.5367, 0.4934], ["O", 0.7083, 0.0138, 0.7721], ["O", 0.5306, 0.4977, 0.8534], ["O", 0.4057, 0.6907, 0.5531], ["O", 0.4457, 0.8924, 0.528], ["O", 0.1194, 0.1913, 0.5495], ["O", 0.3162, 0.6971, 0.9411], ["O", 0.7153, 0.4459, 0.9269], ["O", 0.7761, 0.671, 0.9593], ["Nb", 0.6761, 0.0321, 0.8252], ["O", 0.044, 0.5564, 0.8123], ["Nb", 0.8862, 0.8527, 0.4988], ["O", 0.2279, 0.9885, 0.5251], ["O", 0.6863, 0.9727, 0.9533], ["O", 0.6882, 0.2815, 0.7675], ["Nb", 0.6986, 0.945, 0.7254], ["O", 0.9082, 0.1772, 0.5729], ["O", 0.8189, 0.3495, 0.4628], ["Nb", 0.6082, 0.4737, 0.6605], ["O", 0.3315, 0.3175, 0.9764], ["O", 0.7998, 0.819, 0.9], ["Y", 0.5939, 0.4048, 0.8058], ["O", 0.7791, 0.7402, 0.4802], ["O", 0.574, 0.5844, 0.9584], ["O", 0.1164, 0.0139, 0.801], ["O", 0.9978, 0.7454, 0.5092], ["Nb", 0.1314, 0.6704, 0.4984], ["O", 0.6587, 0.115, 0.7092], ["O", 0.9887, 0.2951, 0.5096], ["O", 0.2523, 0.0915, 0.9519], ["O", 0.5765, 0.9129, 0.5929], ["O", 0.1558, 0.7543, 0.7905], ["O", 0.0245, 0.9938, 0.5656], ["Nb", 0.2117, 0.8918, 0.8087], ["O", 0.125, 0.1042, 0.4663], ["O", 0.9842, 0.2667, 0.8337], ["O", 0.4482, 0.4811, 0.6793], ["Nb", 0.5285, 0.7901, 0.5635], ["O", 0.3928, 0.4354, 0.5463], ["O", 0.7718, 0.3681, 0.832], ["Nb", 0.0993, 0.0635, 0.5227], ["O", 0.5563, 0.679, 0.5984], ["O", 0.617, 0.6148, 0.4517], ["Nb", 0.5264, 0.972, 0.9587], ["Nb", 0.0016, 0.3008, 0.5647], ["O", 0.7426, 0.557, 0.87], ["O", 0.7588, 0.4548, 0.647], ["Nb", 0.1819, 0.6383, 0.9318], ["Nb", 0.4236, 0.0144, 0.7742], ["Y", 0.9477, 0.1125, 0.7024], ["O", 0.2334, 0.516, 0.6935], ["O", 0.9591, 0.4573, 0.8805], ["O", 0.2942, 0.1216, 0.7746], ["Nb", 0.8171, 0.4232, 0.8799], ["O", 0.1288, 0.4015, 0.5798], ["O", 0.6337, 0.7595, 0.5294], ["Nb", 0.2243, 0.2372, 0.9423], ["O", 0.8341, 0.8959, 0.6139], ["Nb", 0.7602, 0.2789, 0.9505], ["Nb", 0.0839, 0.6961, 0.8367], ["Nb", 0.5941, 0.5562, 0.904], ["Y", 0.1125, 0.3881, 0.8527], ["O", 0.9984, 0.4771, 0.6803], ["Nb", 0.5406, 0.1865, 0.8986], ["O", 0.4761, 0.3927, 0.7516], ["O", 0.9498, 0.7451, 0.8446], ["O", 0.0014, 0.5191, 0.4783], ["O", 0.6283, 0.1359, 0.4523], ["O", 0.3222, 0.5488, 0.6036], ["O", 0.8292, 0.5542, 0.7252], ["Y", 0.7639, 0.7283, 0.849], ["O", 0.547, 0.4736, 0.6131], ["O", 0.9862, 0.9828, 0.4928], ["O", 0.391, 0.2546, 0.9008], ["O", 0.4654, 0.1783, 0.7484], ["O", 0.6072, 0.3366, 0.6863], ["O", 0.2232, 0.7857, 0.4991], ["O", 0.0744, 0.7141, 0.9565], ["O", 0.6316, 0.5963, 0.6929], ["O", 0.624, 0.5593, 0.7736], ["O", 0.1421, 0.6209, 0.8798], ["O", 0.8241, 0.6428, 0.7897], ["O", 0.9758, 0.0699, 0.6424], ["O", 0.0985, 0.2529, 0.9693], ["Nb", 0.7427, 0.8136, 0.9459], ["O", 0.0395, 0.6039, 0.7369], ["O", 0.5171, 0.9508, 0.7423], ["O", 0.1202, 0.125, 0.7256], ["O", 0.13, 0.6645, 0.443], ["O", 0.4751, 0.0446, 0.9167], ["O", 0.1403, 0.627, 0.5525], ["O", 0.5352, 0.0885, 0.9915], ["O", 0.2746, 0.2914, 0.4871], ["O", 0.4008, 0.8943, 0.98], ["O", 0.5678, 0.5531, 0.5323], ["O", 0.8717, 0.8947, 0.4437], ["Nb", 0.6022, 0.2374, 0.7277], ["O", 0.6003, 0.6937, 0.888], ["Nb", 0.3321, 0.4258, 0.4983], ["O", 0.1667, 0.8355, 0.8541], ["O", 0.5254, 0.0607, 0.8106], ["O", 0.5769, 0.8106, 0.9515], ["O", 0.9565, 0.1722, 0.766], ["O", 0.3705, 0.8382, 0.4497], ["Nb", 0.6952, 0.9493, 0.6244], ["Nb", 0.1141, 0.1508, 0.7752], ["O", 0.7015, 0.7903, 0.7385], ["O", 0.3784, 0.0496, 0.4703], ["O", 0.4471, 0.4818, 0.9148], ["O", 0.1716, 0.737, 0.6966], ["Nb", 0.6699, 0.6248, 0.5001], ["O", 0.7479, 0.0853, 0.6146], ["O", 0.3913, 0.8073, 0.684], ["Nb", 0.7065, 0.6327, 0.7396], ["Nb", 0.8689, 0.2592, 0.8033], ["Nb", 0.3761, 0.4866, 0.7227], ["O", 0.2804, 0.4464, 0.8587], ["O", 0.4121, 0.3272, 0.8156], ["O", 0.7979, 0.1366, 0.8229]]}, "structure_after_r2scan": {"lattice_angstrom": [[12.219, 0.0, 0.0], [0.0, 12.219, 0.0], [0.0, 0.0, 35.635]], "sites_fractional": [["In", 0.9994, 0.002, 0.434], ["In", 0.2754, 0.1487, 0.4481], ["In", 0.0329, 0.5174, 0.422], ["In", 0.2507, 0.7419, 0.4147], ["In", 0.521, 0.0296, 0.4289], ["In", 0.737, 0.2318, 0.4287], ["In", 0.5198, 0.5166, 0.4209], ["In", 0.762, 0.7605, 0.4252], ["As", 0.1438, 0.3586, 0.3926], ["As", 0.3767, 0.1256, 0.3846], ["As", 0.1204, 0.8842, 0.3854], ["As", 0.379, 0.6154, 0.3782], ["As", 0.6341, 0.3733, 0.3846], ["As", 0.8836, 0.1275, 0.3881], ["As", 0.6214, 0.8775, 0.3881], ["As", 0.8782, 0.6233, 0.3856], ["In", 0.0073, 0.2588, 0.3453], ["In", 0.2503, 0.0008, 0.3422], ["In", 0.0002, 0.7523, 0.3426], ["In", 0.2393, 0.4857, 0.3425], ["In", 0.5018, 0.2563, 0.3426], ["In", 0.7541, 0.0017, 0.345], ["In", 0.5032, 0.7545, 0.3419], ["In", 0.7535, 0.501, 0.3419], ["As", 0.125, 0.125, 0.3], ["As", 0.375, 0.375, 0.3], ["As", 0.125, 0.625, 0.3], ["As", 0.375, 0.875, 0.3], ["As", 0.625, 0.125, 0.3], ["As", 0.875, 0.375, 0.3], ["As", 0.625, 0.625, 0.3], ["As", 0.875, 0.875, 0.3], ["In", 0.0, 0.0, 0.2572], ["In", 0.25, 0.25, 0.2572], ["In", 0.0, 0.5, 0.2572], ["In", 0.25, 0.75, 0.2572], ["In", 0.5, 0.0, 0.2572], ["In", 0.75, 0.25, 0.2572], ["In", 0.5, 0.5, 0.2572], ["In", 0.75, 0.75, 0.2572], ["As", 0.125, 0.375, 0.2143], ["As", 0.375, 0.125, 0.2143], ["As", 0.125, 0.875, 0.2143], ["As", 0.375, 0.625, 0.2143], ["As", 0.625, 0.375, 0.2143], ["As", 0.875, 0.125, 0.2143], ["As", 0.625, 0.875, 0.2143], ["As", 0.875, 0.625, 0.2143], ["In", 0.0, 0.25, 0.1714], ["In", 0.25, 0.0, 0.1714], ["In", 0.0, 0.75, 0.1714], ["In", 0.25, 0.5, 0.1714], ["In", 0.5, 0.25, 0.1714], ["In", 0.75, 0.0, 0.1714], ["In", 0.5, 0.75, 0.1714], ["In", 0.75, 0.5, 0.1714], ["As", 0.125, 0.125, 0.1286], ["As", 0.375, 0.375, 0.1286], ["As", 0.125, 0.625, 0.1286], ["As", 0.375, 0.875, 0.1286], ["As", 0.625, 0.125, 0.1286], ["As", 0.875, 0.375, 0.1286], ["As", 0.625, 0.625, 0.1286], ["As", 0.875, 0.875, 0.1286], ["In", 0.0088, 0.994, 0.0868], ["In", 0.2454, 0.25, 0.0878], ["In", 0.9892, 0.5138, 0.0878], ["In", 0.251, 0.7474, 0.083], ["In", 0.5089, 0.9919, 0.0844], ["In", 0.7474, 0.2513, 0.0857], ["In", 0.501, 0.5002, 0.0841], ["In", 0.7503, 0.749, 0.0839], ["As", 0.1183, 0.3829, 0.0501], ["As", 0.3621, 0.115, 0.0483], ["As", 0.1235, 0.8714, 0.0383], ["As", 0.3772, 0.6177, 0.0368], ["As", 0.6157, 0.3705, 0.037], ["As", 0.8797, 0.1219, 0.048], ["As", 0.6197, 0.8612, 0.0413], ["As", 0.8574, 0.6069, 0.0407], ["In", 0.9749, 0.2771, 0.0106], ["In", 0.2693, 0.984, 0.9982], ["In", 0.9723, 0.7509, 0.0035], ["In", 0.2682, 0.4546, 0.0048], ["In", 0.4807, 0.2315, 0.0022], ["In", 0.761, 0.9931, 0.0056], ["In", 0.4469, 0.7011, 0.972], ["In", 0.6939, 0.5084, 0.9855], ["O", 0.574, 0.3037, 0.8678], ["O", 0.0954, 0.5777, 0.634], ["O", 0.8098, 0.2642, 0.903], ["Nb", 0.3512, 0.2363, 0.7696], ["O", 0.8529, 0.8547, 0.9799], ["O", 0.2858, 0.3221, 0.7319], ["Nb", 0.3467, 0.8866, 0.494], ["O", 0.7006, 0.8709, 0.8398], ["Nb", 0.1086, 0.5586, 0.6883], ["Nb", 0.9311, 0.5144, 0.7694], ["Nb", 0.9003, 0.4085, 0.5006], ["O", 0.8756, 0.2328, 0.6926], ["O", 0.5876, 0.2387, 0.9452], ["O", 0.9596, 0.2856, 0.6199], ["O", 0.3655, 0.5945, 0.7424], ["Nb", 0.3049, 0.7297, 0.7206], ["O", 0.3042, 0.8522, 0.7545], ["O", 0.9144, 0.3649, 0.7724], ["O", 0.83, 0.9105, 0.5419], ["Nb", 0.1641, 0.5165, 0.5919], ["O", 0.1939, 0.2313, 0.7883], ["O", 0.6231, 0.0891, 0.8691], ["O", 0.4359, 0.4371, 0.4623], ["O", 0.8397, 0.3532, 0.9818], ["Nb", 0.8958, 0.3471, 0.6606], ["O", 0.177, 0.4961, 0.957], ["Nb", 0.3852, 0.3782, 0.8645], ["O", 0.8507, 0.9314, 0.7145], ["O", 0.7883, 0.5271, 0.5117], ["Nb", 0.4573, 0.5291, 0.5761], ["O", 0.882, 0.3772, 0.5544], ["O", 0.7895, 0.1344, 0.9683], ["Nb", 0.9013, 0.9956, 0.5904], ["O", 0.3633, 0.9007, 0.8175], ["O", 0.1754, 0.2926, 0.9006], ["O", 0.6539, 0.9007, 0.6743], ["O", 0.2269, 0.5178, 0.4953], ["O", 0.7135, 0.9767, 0.7737], ["O", 0.4924, 0.4791, 0.8445], ["O", 0.3989, 0.6636, 0.5569], ["O", 0.4581, 0.8506, 0.5249], ["O", 0.1182, 0.1651, 0.5491], ["O", 0.3012, 0.6901, 0.9403], ["O", 0.6984, 0.4344, 0.9268], ["O", 0.7484, 0.6562, 0.9674], ["Nb", 0.6783, 0.0101, 0.8254], ["O", 0.0332, 0.5298, 0.8139], ["Nb", 0.8867, 0.8438, 0.5008], ["O", 0.2402, 0.9662, 0.5254], ["O", 0.6881, 0.9533, 0.9502], ["O", 0.6879, 0.2518, 0.7685], ["Nb", 0.707, 0.9104, 0.7261], ["O", 0.9074, 0.1401, 0.5671], ["O", 0.8208, 0.3404, 0.4643], ["Nb", 0.6109, 0.44, 0.6595], ["O", 0.3303, 0.3092, 0.9767], ["O", 0.7906, 0.7668, 0.9008], ["Y", 0.5934, 0.3782, 0.8067], ["O", 0.7702, 0.7432, 0.4843], ["O", 0.5441, 0.5601, 0.9545], ["O", 0.1267, 0.9735, 0.7991], ["O", 0.998, 0.739, 0.5083], ["Nb", 0.129, 0.6512, 0.4988], ["O", 0.6827, 0.0851, 0.7104], ["O", 0.0068, 0.2965, 0.5092], ["O", 0.2507, 0.0842, 0.9507], ["O", 0.5548, 0.8839, 0.5977], ["O", 0.155, 0.7194, 0.7905], ["O", 0.0337, 0.9606, 0.565], ["Nb", 0.221, 0.855, 0.8088], ["O", 0.134, 0.0776, 0.4673], ["O", 0.9812, 0.2635, 0.8391], ["O", 0.4529, 0.4501, 0.6798], ["Nb", 0.5251, 0.76, 0.5677], ["O", 0.3976, 0.4116, 0.5443], ["O", 0.7717, 0.3504, 0.8299], ["Nb", 0.1071, 0.0367, 0.5234], ["O", 0.5488, 0.6465, 0.6023], ["O", 0.6218, 0.6122, 0.4546], ["Nb", 0.5296, 0.9594, 0.9598], ["Nb", 0.9926, 0.2706, 0.5633], ["O", 0.7027, 0.5353, 0.8649], ["O", 0.7619, 0.4178, 0.6471], ["Nb", 0.1694, 0.6264, 0.9324], ["Nb", 0.4286, 0.9766, 0.7716], ["Y", 0.9452, 0.0695, 0.6957], ["O", 0.2336, 0.4855, 0.6932], ["O", 0.9266, 0.462, 0.8846], ["O", 0.3018, 0.0785, 0.7658], ["Nb", 0.7914, 0.41, 0.8798], ["O", 0.1129, 0.3801, 0.5793], ["O", 0.6501, 0.7372, 0.5408], ["Nb", 0.2213, 0.2315, 0.9454], ["O", 0.8162, 0.8593, 0.6123], ["Nb", 0.7514, 0.2639, 0.9509], ["Nb", 0.0788, 0.6709, 0.8361], ["Nb", 0.5587, 0.5331, 0.8999], ["Y", 0.0903, 0.3969, 0.8615], ["O", 0.0026, 0.4378, 0.6801], ["Nb", 0.5328, 0.1833, 0.8978], ["O", 0.4728, 0.3634, 0.7537], ["O", 0.9457, 0.7274, 0.8409], ["O", 0.9981, 0.5143, 0.4809], ["O", 0.6285, 0.1312, 0.4527], ["O", 0.3134, 0.514, 0.6023], ["O", 0.83, 0.5186, 0.7246], ["Y", 0.7632, 0.703, 0.8458], ["O", 0.5456, 0.4392, 0.6126], ["O", 0.9828, 0.9757, 0.4937], ["O", 0.3863, 0.2335, 0.8931], ["O", 0.4745, 0.1458, 0.7452], ["O", 0.6108, 0.3051, 0.6868], ["O", 0.2259, 0.7625, 0.5009], ["O", 0.063, 0.7049, 0.9559], ["O", 0.6364, 0.563, 0.6911], ["O", 0.6231, 0.5274, 0.7719], ["O", 0.1269, 0.588, 0.8806], ["O", 0.8219, 0.6103, 0.7886], ["O", 0.9569, 0.0238, 0.637], ["O", 0.0945, 0.2408, 0.9714], ["Nb", 0.7374, 0.7937, 0.947], ["O", 0.0407, 0.5681, 0.7375], ["O", 0.525, 0.9177, 0.7399], ["O", 0.1113, 0.0783, 0.7202], ["O", 0.1292, 0.6502, 0.4436], ["O", 0.478, 0.0411, 0.9206], ["O", 0.1264, 0.6056, 0.5529], ["O", 0.5514, 0.0697, 0.9948], ["O", 0.2806, 0.2712, 0.4866], ["O", 0.3998, 0.8846, 0.9794], ["O", 0.5654, 0.5402, 0.533], ["O", 0.8745, 0.8804, 0.4459], ["Nb", 0.613, 0.2028, 0.7273], ["O", 0.5506, 0.6694, 0.8872], ["Nb", 0.3323, 0.4077, 0.4969], ["O", 0.1715, 0.7988, 0.8544], ["O", 0.5293, 0.0297, 0.8064], ["O", 0.5724, 0.7968, 0.9505], ["O", 0.969, 0.1437, 0.7719], ["O", 0.3666, 0.8129, 0.4492], ["Nb", 0.686, 0.9237, 0.624], ["Nb", 0.1202, 0.1065, 0.7699], ["O", 0.7039, 0.7563, 0.739], ["O", 0.3886, 0.0232, 0.4707], ["O", 0.4113, 0.4612, 0.9079], ["O", 0.1669, 0.7038, 0.6973], ["Nb", 0.6715, 0.615, 0.5046], ["O", 0.7392, 0.0547, 0.6097], ["O", 0.3896, 0.7641, 0.6846], ["Nb", 0.7069, 0.5994, 0.7385], ["Nb", 0.8759, 0.2368, 0.806], ["Nb", 0.3772, 0.4506, 0.7226], ["O", 0.2584, 0.4247, 0.8436], ["O", 0.4137, 0.2783, 0.8152], ["O", 0.8009, 0.1139, 0.8247]]}, "definitions": "The barrier for holes is the channel's valence edge less the insulator's, and that for electrons is the insulator's conduction edge less the channel's. By our own rule, the glass's valence edge passes over one filled level for every 20 anions, which in oxides usually puts it 0.2 to 0.7 eV under the highest, and with nitrogen can put it further. Its conduction edge passes over up to as many empty levels that are spread over fewer than ten atoms.", "run_times": ["r²SCAN and HSE06 on the channel's crystal in our DFT code (8 atoms): 52 s on 16 vCPUs (AMD EPYC).", "melt, quench and vibrations of the glass with PET-MAD, 6 runs (102 atoms): 856 to 2,174 s each on 4 vCPUs (AMD EPYC, Intel Xeon).", "r²SCAN relaxation of the glass in our DFT code, 6 runs (102 atoms): 284 to 1,594 s each on 16 vCPUs (Intel Xeon).", "levels of the glass in our DFT code, once with HSE06 and twice with dielectric-dependent PBE0, 6 runs (102 atoms): 407 to 1,125 s each on 16 vCPUs (AMD EPYC, Intel Xeon).", "melt and quench of the insulator on the channel with PET-MAD, 10 runs (243 atoms): 661 to 1,520 s each on 16 vCPUs (AMD EPYC, Intel Xeon).", "r²SCAN relaxation of the stack in our DFT code, 10 runs (243 atoms): 390 to 899 s each on 16 vCPUs (AMD EPYC, Intel Xeon)."]}